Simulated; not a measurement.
{"formula": "FeCoB", "space_group": "Fmmm", "property": "phonon-limited electrical resistivity", "method": {"name": "Harmonic phonons and their coupling to each spin's electrons by linear response in PBEsol, without spin–orbit coupling, and then the Boltzmann equation with the spins held in the ground state's order, whose result our own script scales to the converged plasma energies", "program": "dft", "known_error": "It leaves out magnons and disorder of the spins, and in our tests it gave 0.24 to 0.79 times the measured resistivities of seven magnets that are ordered at 300 K, and Fe's current a polarisation of 21%, against 77% measured in a film (arXiv:2412.20531)."}, "notes": ["The mesh of phonons stands for a supercell 12 Å wide.", "The resistivity that is given without an axis is the inverse of the conductivity's mean over directions, any mean free path is a mean too, and each plasma energy a root mean square.", "Magnons and disorder of the spins are left out. They add to the resistivity and mix the two spins' currents, the more so the nearer the ordering temperature is, which isn't calculated here.", "A magnet's phonons are interpolated plainly, with no correction from the mesh for the Fermi surface, which can put λ a fifth or more off.", "These numbers are for spins that are held in order, which can itself make directions differ. If the real crystal orders only below 300 K, or not at all, then at 300 K its current isn't polarised, and any disordered moments may scatter more than the phonons do.", "It's in PBEsol since we don't run r²SCAN's linear response on magnets.", "The remaining notes are on the crystal's structure and ground state.", "r²SCAN puts the magnetic metals Cr, Fe and Co too low in energy beside many of their compounds, so one that has been made can seem unstable, most of all where that element is among its competing phases.", "r²SCAN can give a metal moments that are too large, or that the real one lacks, and can choose the wrong order."], "caution": "Some of these results are doubtful; see the notes after them.", "structure": {"cell": {"a": 4.163, "b": 7.084, "c": 7.185}, "sites": [["Fe", "8h", 0, 0.1645, 0], ["Co", "8i", 0, 0, 0.3334], ["B", "8f", 0.25, 0.25, 0.25]], "relaxed_in": "r²SCAN", "starting_structure": "a calculated one from the Materials Project"}, "values": {"resistivity_300K_microohm_cm": 16, "resistivity_by_axis_300K_microohm_cm": {"a": 12, "b": 17, "c": 22}, "current_weighted_mean_free_path_300K_nm": 8.0, "currents_spin_polarisation_towards_the_majority_percent": 67, "largest_size_of_that_polarisation_along_any_direction_percent": 74, "carriers_by_spin": {"majority": {"plasma_energy_eV": 3.6, "states_at_fermi_level_per_eV_per_atom": 0.31, "electron_phonon_coupling_lambda": 0.24, "transport_electron_phonon_coupling": 0.24}, "minority": {"plasma_energy_eV": 2.1, "states_at_fermi_level_per_eV_per_atom": 0.39, "electron_phonon_coupling_lambda": 0.39, "transport_electron_phonon_coupling": 0.41}}}, "ground_state": {"method": "r²SCAN", "program": "dft", "energy_above_hull_meV_per_atom": 45, "magnetic_order": "ferromagnetic"}, "notes_on_the_results": {"notes": ["The values aren't for the structure given, but for the one to which it relaxes again in PBEsol, where its volume is 3.6% smaller. The moments within its atoms' spheres are 29% below the ground state's, and its net moment is 2.75 μB per formula unit, against the ground state's 3.67.", "The current is shared between the spins by Ziman's formula, as if only phonons scattered, and no collision flipped a spin. Its polarisation is then +67% in the mean over directions, and runs from +56% to +74% with the direction.", "Any mean free path isn't scaled to the converged plasma energies, and its convergence wasn't checked. With an eighth of the points on the mesh for the Fermi surface, the resistivity differs by up to 2%. For any spin that carries much of the current, the full mesh's density of states is within 3% of the converged one. The phonons' own mesh wasn't refined. The phonons were calculated directly at none of the wavevectors that would double the primitive cell, so an instability there could be missed."]}, "run_times": {"this_property": ["PBEsol single point, 2 runs (6 atoms, spin-polarised): 7 s (6×6×6 k-mesh) and 18 s (12×12×12 k-mesh) on 4 vCPUs (AMD EPYC).", "PBEsol relaxation (6 atoms, 9×9×9 k-mesh, spin-polarised, 7 steps): 21 s on 4 vCPUs (AMD EPYC).", "PBEsol DFPT electron–phonon coupling with its ground state and Boltzmann resistivity (6 atoms, 9×9×9 k-mesh, 3×3×3 q-mesh, 20×20×20 fine k- and q-mesh, spin-polarised): 21 min on 60 vCPUs (AMD EPYC).", "Together these used 21 vCPU-hours."]}}